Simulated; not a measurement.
{"formula": "Rb2Zn2AsP", "space_group": "P-6m2", "property": "point defect", "of": {"defect": "Gd on Zn's site", "site": ["Zn", "1c", "1/3", "2/3", 0]}, "method": {"name": "r²SCAN+rVV10 supercell at one k-point, searched from several starting structures in PBEsol, corrected for its size, and set against HSE06's band edges, with the 4f electrons of Gd held in the core, as many as Gd³⁺ has", "program": "VASP 6.6.1, with our DFT code for the band edges and the permittivity, and pydefect 0.10.1 for the correction", "known_error": "This sort of defect wasn't checked systematically, but donors' levels deeper than 0.1 eV were 0.4 eV from measured ones on average, and anion vacancies' 0.6 eV; any level at which the 4f shell of Gd gains or loses an electron is missing, and so is any charge that needs one; formation energies were 0.5 eV off for Schottky and Frenkel pairs, nearly all in halides, and a like calculation of neutral oxygen vacancies was 0.8 eV off."}, "notes": ["Charges from +1 to −1 were calculated, in a supercell of 54 atoms whose images lie 10.8 Å apart. There, at one mean-value k-point, away from Γ, VASP relaxed 13 defect structures with PBEsol, and then, with r²SCAN+rVV10, the best at each charge that the defect held. A relaxation stops, often at its first step in the second functional, once it is predicted to gain under 4 meV more in the first or 8 meV in the second, and that gain is counted. One that runs out of steps may have up to 50 meV left. The size correction (after Kumagai and Oba) uses a static permittivity of 6.7 to 13.0 by axis. Of two sites it is on the one that is lowest at a charge of +1, by 0.50 eV in PBEsol. Its other charges were started only there, and on another site its levels may differ.", "The 4f electrons of Gd are held in the core, so any band edge, level or trapping that they would bring is left out.", "Only the nearest neighbours are listed, so longer bonds may be left out."], "caution": "Some of these results are doubtful; see the notes after them.", "values": {"host_band_gap_eV": 1.18, "stable_charges": [1, 0], "further_charges_may_be_stable": true, "transition_levels": [{"charges": "+1/0", "above_valence_band_eV": 0.76, "below_conduction_band_eV": 0.42, "kind": "electron localised at the defect"}], "formation_energy_with_fermi_level_at_valence_band_top_eV": {"+1": 1.74, "0": 2.5, "-1": 4.3}, "formation_energy_with_fermi_level_in_mid_gap_eV": 2.33, "growth_for_these_energies": {"favours_the_defect": "most", "chemical_potentials_from_elements_at_0_K_eV": {"Gd": -2.29, "Zn": -0.07}, "in_equilibrium_with": ["the phases into which the crystal would decompose, in its place", "solid RbZnAs (structure by analogy)", "solid RbZnP (structure by analogy)", "solid GdP from the Materials Project", "solid RbZn₁₃ from the Materials Project", "solid Rb₄ZnAs₂ (structure by analogy)"]}, "unpaired_electrons_outside_4f_shells": {"+1": 0, "0": 1}, "capture_of_a_carrier": {"charge_before": 0, "captures": "hole", "zero_phonon_line_eV": 0.76, "relaxation_energy_eV": 0.71, "mean_phonon_energy_meV": 10, "huang_rhys_factor": 68.7, "classical_barrier_to_nonradiative_capture_eV": 0.0, "emission_peak_if_radiative_eV": null, "emission_width_at_300_K_eV": null}}, "structure": {"cell": {"a": 4.144, "c": 10.777}, "sites": [["Rb", "2g", 0, 0, 0.2472], ["Zn", "1c", "1/3", "2/3", 0], ["Zn", "1f", "2/3", "1/3", 0.5], ["As", "1d", "1/3", "2/3", 0.5], ["P", "1e", "2/3", "1/3", 0]], "relaxed_in": "r²SCAN+rVV10", "starting_structure": "a calculated one from the Open Quantum Materials Database"}, "ground_state": {"method": "r²SCAN+rVV10", "program": "our DFT code", "energy_above_hull_meV_per_atom": 7, "magnetic_order": "none"}, "notes_on_the_results": {"notes": ["Aligned by the mean electrostatic potential, HSE06's valence-band top lies 0.23 eV below r²SCAN+rVV10's, and its conduction-band bottom 0.14 eV above r²SCAN+rVV10's, whose gap is 0.81 eV with the supercell's settings. Unless it is said below, a deep level stays put while those edges move, so its depth changes by that edge's shift.", "At the level (+1/0) the electron is localised on a single Gd (one with 1 As and 3 P neighbours). Its energy is taken from the orbital that it fills, in the distorted cell with that orbital empty, since r²SCAN would spread it out, and moves with the conduction-band bottom from r²SCAN to HSE06. It isn't known whether the defect can turn negative, since no starting structure put a second electron into the first one's distortion.", "At a charge of +1, it has 3 P at 2.68 Å, where Zn had 3 P at 2.39 Å, and lies 1.0 Å off the site, and one As atom has moved 1.0 Å towards the defect's site. At a charge of 0 the defect has the localised electron. 63% of its orbital is on one Gd. The Gd's 3 bonds to P, of 2.68 Å, shorten by 0.04 Å, and its bond to As, of 3.41 Å, lengthens by 1.97 Å. The Gd moves 1.20 Å relative to those neighbours.", "At a charge of −1 it or the atoms near it can rearrange, but the best such structure that was found misses being stable by 0.63 eV where it comes nearest: it has 3 P at 2.64 Å, where Zn had 3 P at 2.39 Å.", "These energies put the crystal 7 meV per atom above its competing phases of other formulas, which is within the functional's error, so it is taken as level with them, which narrows the chemical potentials' range or fixes them.", "At a charge of 0 the defect can capture a hole from the valence-band top, which frees 0.76 eV. The atoms then move, by 17.4 amu^½ Å in mass-weighted distance, and give 0.71 eV to phonons, so the emission peaks at 0.04 eV. Of that relaxation, 0.12 eV is the correction for the cell's size, mostly for the ions' polarisation beyond it. The motion and its forces are only those within the cell. By the forces that set off that motion, the phonons' mean energy is 10 meV, and so the Huang–Rhys factor is 69. That makes the band 0.20 eV wide at half its height in the cold, and 0.46 eV at 300 K. The two states' parabolas cross 0.00 eV up, which is the classical barrier to capture without light. Any error in HSE06's gap passes into these energies. Stiff modes rule the phonons' mean energy, so the Huang–Rhys factor is a lower bound. This isn't the light of a transition within Gd's own d or f shells, which wasn't calculated. By these energies so much of what the capture frees goes to phonons that it would hardly give light, so its peak and width are only for information. In our tests in GaN, this method's emission peaks were 0.15 to 0.9 eV too low.", "The remaining notes are on the crystal's structure and ground state.", "At its size, the gap in r²SCAN+rVV10 is typically 20 to 40% too narrow, by our tests, and can be under half the real one."]}, "run_times": {"this_property": ["Our DFT code, r²SCAN single point, 2 runs (6 atoms): 12 s (324 k-points) and 13 s (108 k-points) on 4 vCPUs (Intel Xeon).", "Our DFT code, r²SCAN single point with band energies, 3 runs (6 atoms): from 11 s (192 k-points, bands at 3 k-points) to 33 s (192 k-points, bands at 87 k-points) on 4 vCPUs (Intel Xeon), summing to 56 s.", "Our DFT code, HSE06 single point with band energies (6 atoms, 147 k-points, bands at 1 k-point): 38 s on 16 vCPUs (Intel Xeon).", "Our DFT code, r²SCAN DFPT Γ-point phonons, permittivity and Born charges with their ground state (6 atoms, 192 k-points, 3,200-point k-mesh for the density and further k-points of its own for the field's response): 1.7 min on 16 vCPUs (Intel Xeon).", "pydefect, finite-size charge corrections, 14 runs: 2 to 3 s each on 4 vCPUs, summing to 32 s.", "Its runs, timed or not, include those on the perfect crystal, and any on an element, but not those behind its hull of competing phases."]}}